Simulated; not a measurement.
{"formula": "Cu2HgGeTe2S2", "space_group": "Fmm2", "property": "surface energy and work function", "of": {"face": "(0 0 1)", "terminations": ["half a plane of Cu, with 2 S at 1.01 Å beneath it as cut", "half a plane of Cu, with 2 Te at 1.52 Å beneath it as cut"]}, "method": {"name": "r²SCAN on a slab", "program": "dft", "known_error": "In our r²SCAN tests, work functions were 0.2 eV too low on average and up to 0.7 (37 faces of 16 crystals), and five elements' mean surface energies within 21% of measurement; compounds' are untested."}, "notes": ["The surface stress is rough: in our test on one face of a metal, it went from 0.8 to 1.9 N/m with the mesh and the thickness.", "The cut leaves half of one plane on each side, and a face that ends in a whole plane can have very different values.", "The cut breaks 5.8 Cu–S (2.33 Å) and 5.8 Cu–Te (2.57 Å) bonds per nm², for the two new faces together.", "The slab's two sides differ, so its energy and stress are their means, and any pair of numbers is in the order of the terminations.", "The slab is bare and stoichiometric. A learned potential (PET-OMat) chose its cut and starting positions, from which r²SCAN relaxed it, with its middle held. A reconstruction may have been missed, and no other thickness was tried.", "The values leave out spin–orbit coupling.", "The remaining notes are on the crystal's structure and ground state.", "r²SCAN puts Cu's and Ag's filled d levels too high, so such a compound's gap is typically 0.6 to 1.1 eV too narrow, and can close."], "caution": "Some of these results are doubtful; see the notes after them.", "structure": {"cell": {"a": 8.285, "b": 8.332, "c": 11.199}, "sites": [["Cu", "8b", 0.25, 0.25, 0], ["Hg", "4a", 0, 0, 0.2197], ["Ge", "4a", 0, 0, 0.7109], ["Te", "8c", 0, 0.2322, 0.8642], ["S", "8d", 0.2231, 0, 0.5901]], "relaxed_in": "r²SCAN", "starting_structure": "a calculated one from the Open Quantum Materials Database", "slab": {"atoms": 48, "thickness_A": 16.8, "surface_cell": {"a": 5.88, "b": 11.75, "gamma": 89.7}}}, "values": {"mean_surface_energy_J_per_m2": 0.33, "work_function_eV": [5.31, 4.19], "mean_tensile_surface_stress_averaged_over_directions_N_per_m": -0.2, "outer_atoms_move_out_from_slab_middle_A": [{"Cu": -0.94}, {"Cu": -1.3}]}, "ground_state": {"method": "r²SCAN", "program": "dft", "energy_above_hull_meV_per_atom": 81, "magnetic_order": "none"}, "notes_on_the_results": {"notes": ["Relaxing moves Cu atoms by up to 1.3 Å, so the values are of a face that has rearranged, and may no longer end as it was cut.", "The atoms of so soft a crystal can stay where the learned potential left them, with forces under the limit, so the outer atoms' moves are unsure."]}, "run_times": {"this_property": ["The learned potential PET-OMat, first guess at the structure, which DFT may not use (8 atoms): 13 s on 4 vCPUs (AMD EPYC).", "The learned potential PET-OMat, screening and relaxations of candidate slabs, 3 runs (at most 112 atoms): from 63 s (1 face) to 4.0 min (13 faces) on 16 vCPUs (Intel Xeon), summing to 6.2 min.", "r²SCAN relaxation in a fixed cell, 5 runs (cell with vacuum): from 58 s (32 atoms, 28 k-points, 6 steps) to 4.3 min (24 atoms, 42 k-points, 8 steps) on 16 vCPUs, summing to 11 min.", "r²SCAN single point, 9 runs: from 27 s (8 atoms, 1,040 k-points) to 3.6 min (48 atoms, 40 k-points, cell with vacuum) on 16 vCPUs, summing to 16 min.", "r²SCAN single point with band energies, 3 runs (cell with vacuum): from 2.3 min (32 atoms, 50 k-points, bands at 22 k-points) to 4.5 min (48 atoms, 40 k-points, bands at 17 k-points) on 16 vCPUs (Intel Xeon), summing to 9.4 min.", "Together these used 11 vCPU-hours.", "These runs were for 5 cuts of its faces together."]}}